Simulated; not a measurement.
{"formula": "Tm2Au2In", "space_group": "P4/mbm", "property": "surface energy and work function", "of": {"face": "(1 1 0)", "termination": "half a plane of In, with Tm at 0.91 Å beneath it as cut"}, "method": {"name": "r²SCAN on a slab", "program": "our DFT code", "known_error": "In our r²SCAN tests, work functions were 0.2 eV too low on average and up to 0.7 (37 faces of 16 crystals), and five elements' mean surface energies within 21% of measurement; compounds' are untested."}, "notes": ["The surface stress is rough: in our test on one face of a metal, it went from 0.8 to 1.9 N/m with the mesh and the thickness.", "The cut leaves half of one plane on each side, and a face that ends in a whole plane can have very different values.", "The cut breaks 19.8 Tm–In (3.44 Å), 9.9 Au–In (3.08 Å) and 9.9 Tm–Au (2.89 Å) bonds per nm², for the two new faces together.", "The slab is bare and stoichiometric. A learned potential (PET-OMat) chose its cut and starting positions, from which r²SCAN relaxed it. A reconstruction may have been missed, and no other thickness was tried.", "The values leave out spin–orbit coupling.", "The remaining notes are on the crystal's structure and ground state.", "Tm is calculated as trivalent, with its 4f electrons held in the core, so their moment and levels are left out. Its PAW file is pslibrary's, regenerated with an added f projector that was set by agreement with VASP.", "The ground state's values with spin–orbit coupling are our DFT code's without it, plus the changes that VASP finds in r²SCAN, since our DFT code can't add it with our PAW files that hold 4f electrons in the core."], "values": {"surface_energy_J_per_m2": 1.3, "work_function_eV": 3.94, "tensile_surface_stress_averaged_over_directions_N_per_m": 0.6, "outer_atoms_move_out_from_slab_middle_A": {"In": -0.14}}, "structure": {"cell": {"a": 7.839, "c": 3.638}, "sites": [["Tm", "4g", 0.1678, 0.6678, 0], ["Au", "4h", 0.3704, 0.8704, 0.5], ["In", "2b", 0, 0, 0.5]], "relaxed_in": "r²SCAN", "starting_structure": "a calculated one from the Materials Project", "slab": {"atoms": 30, "thickness_A": 16.6, "surface_cell": {"a": 3.64, "b": 11.09, "gamma": 90.0}}}, "ground_state": {"method": "r²SCAN", "program": "our DFT code", "energy_above_hull_meV_per_atom": 0, "magnetic_order_without_4f_moments": "none"}, "notes_on_the_results": {"notes": ["Another cut of this face gives 1.33 J/m², as the mean of its two sides."]}, "run_times": {"this_property": ["The learned potential PET-OMat, first guess at the structure, which DFT may not use (10 atoms): 13 s on 4 vCPUs (AMD EPYC).", "The learned potential PET-OMat, screening and relaxations of candidate slabs, 3 runs (at most 112 atoms): from 36 s (1 face) to 2.6 min (10 faces) on 16 vCPUs, summing to 4.8 min.", "Our DFT code, r²SCAN relaxation in a fixed cell, 5 runs (cell with vacuum): from 56 s (30 atoms, 40 k-points, 5 steps) to 2.1 min (40 atoms, 20 k-points, 5 steps) on 16 vCPUs, summing to 6.7 min.", "Our DFT code, r²SCAN single point, 9 runs: from 18 s (10 atoms, 945 k-points) to 82 s (40 atoms, 42 k-points, cell with vacuum) on 16 vCPUs, summing to 7.0 min.", "Together these used 4.9 vCPU-hours.", "These runs were for 5 cuts of its faces together."]}}